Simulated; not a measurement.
{"conductor": "Rh (fcc)", "space_group": "Fm-3m (225)", "shape": "a free-standing wire along [111]", "atoms_in_the_bare_cut's_repeat": "Rh12", "nominal_diameter_nm_at_r²SCAN's_lattice": 0.56, "series": ["The wires of Rh (fcc) along [111]"], "about": "The ballistic conductance counts the channels that are open along the current, with the atoms at rest. It's the most that this perfect periodic structure could pass, with ideal contacts, and isn't a resistivity: a real line conducts far less once it's longer than a mean free path, and roughness can scatter its surface's states most.", "method": "Plane-wave PAW DFT in VASP, in r²SCAN, PBEsol and RPBE, at 450 eV, with the datasets Rh_pv, about 11 Å of vacuum and no dipole correction. The structure is r²SCAN's, and in PBEsol and RPBE it's scaled evenly to that method's own bulk volume, without being relaxed again. The self-consistent run, which gives the work function, has a Gaussian smearing of 0.06 eV, and k-points that span 60 Å or more. In its fixed potential we took the bands and their slopes at 40 k-points in r²SCAN, on a mesh that is 4 times as fine near the Fermi level. Our own script then continued each level linearly across its cell of that mesh, found the chemical potential at 300 K, and averaged the number of open channels over the electrons' energies. The bulk's values are calculated likewise, along the same direction. The nominal diameter and cross-section are those of a cylinder that holds the conductor's atoms at the bulk's mean volume for an atom. The excess energy is at 0 K, over as much of the bulk crystal as its atoms make. 1 fΩ m² is 10⁻¹⁵ Ω m², and one quantum is 77.5 µS.", "structure_found_by": "Of the round cuts of about this diameter through the crystal, we took the one that breaks the fewest bonds for its girth, by a count of bonds and not by DFT. It keeps r²SCAN's bulk lattice along its axis, in the shortest repeat. PBEsol relaxed all its atoms, both as cut and from a shaken start with no symmetry. The shaken one ended no lower, to within 5 meV, so r²SCAN then relaxed the other. Longer repeats and other packings weren't searched, so it needn't be the lowest form, and a real wire might reconstruct or break up. r²SCAN's relaxation has 0.1 eV of smearing, and k-points that span 40 Å or more. With those it also tried a start with parallel moments and one with mixed signs. The cell is 0.292 eV lower with moments, so it was relaxed again with them. r²SCAN's final run at that structure had a largest moment of 0.78 μB and a conductance along [111] of 0.644 per fΩ m². It started from the relaxation's moments on the atoms, which needn't restart the relaxation's state. Another start ended 15 meV lower, with a largest moment of 1.27 μB and a conductance along [111] of 1.33 per fΩ m². On k-points that span 150 Å, a new start gained 15.3 meV at best. We then relaxed it once more, from that other start, with those k-points and the final run's smearing, and with each stage taking the last one's density. It then lay 945 meV below the first of those two states. The results are all at this last structure, where the other methods start from its moments, and take a start from larger ones only if it ends over 3 meV lower. Another magnetic order may be lower still.", "tests": "Our sums gave free electrons' exact conductance within 1% in one, two and three dimensions, but they can miscount at a node or a small gap, usually upwards, unless the mesh there is very fine. Several metals' bulk conductances are within about 1% of those that a second code, our DFT code, gave by another method, and CoSi's and CuAl2's within 3%. A finer mesh moved most tested bulks' by at most about 1%. In six wires, of Cu, Ru, Mo, NiAl, CoSi and NbAs, a cutoff of 600 eV, 5 Å more vacuum or denser k-points in the self-consistent run moved r²SCAN's conductance by at most 1.3%, its excess energy by 0.2% and its work function by 0.09 eV (2%). Two other settings matter more. ", "lab_check": "The conductance hasn't been checked against measurements. The work functions missed our check, on 24 clean faces of ten elements, in films of 1.5 nm or more, against Derry, Kern and Worth's recommended values (as arXiv:1902.07811 quotes them). On average r²SCAN's were 0.28 eV (5.9%) off, PBEsol's 0.20 eV (4.2%) and RPBE's 0.41 eV (8.7%), mostly too low, where our mark was 5%. Their changes between faces were 38 to 43% off, against a mark of 35%, though about 89% had the right sign.", "doubts": ["Some of these results are doubtful; see the notes after them."], "results": {"r²SCAN": {"ballistic_conductance_along": {"[111]": {"in_quanta_of_2e2_over_h": 2.96, "per_area_of_the_cross_section_per_fOhm_m2": 0.915, "the_bulk's_per_fOhm_m2": 2.21, "over_the_bulk's": 0.414, "quanta_with_the_chemical_potential_shifted_by_eV": {"-0.2": 2.91, "-0.1": 3.24, "+0.1": 2.55, "+0.2": 2.04}, "percent_in_the_up_spin": 34, "conductivity_over_the_bulk's_if_all_states_had_one_lifetime": 0.316}}, "density_of_states_at_the_chemical_potential_per_eV_and_atom_of_the_conductor": 0.914, "the_bulk's_density_of_states": 1.23, "work_function_eV": 4.28, "excess_energy_eV_per_atom": 1.624, "excess_energy_per_nominal_surface_J_m2": 2.67, "moments_in_the_atoms'_spheres_muB": {"least": 1.44, "most": 1.53, "sum": 18.09}}, "PBEsol": {"lengths_scaled_by": 0.9935, "ballistic_conductance_along": {"[111]": {"in_quanta_of_2e2_over_h": 3.32, "per_area_of_the_cross_section_per_fOhm_m2": 1.04, "the_bulk's_per_fOhm_m2": 2.22, "over_the_bulk's": 0.468, "quanta_with_the_chemical_potential_shifted_by_eV": {"-0.2": 3.44, "-0.1": 3.85, "+0.1": 3.01, "+0.2": 3.74}, "percent_in_the_up_spin": 48, "conductivity_over_the_bulk's_if_all_states_had_one_lifetime": 0.152}}, "density_of_states_at_the_chemical_potential_per_eV_and_atom_of_the_conductor": 1.98, "the_bulk's_density_of_states": 1.24, "work_function_eV": 4.54, "excess_energy_eV_per_atom": 1.887, "excess_energy_per_nominal_surface_J_m2": 3.14, "moments_in_the_atoms'_spheres_muB": {"least": 0.56, "most": 0.82, "sum": 8.46}}, "RPBE": {"lengths_scaled_by": 1.0128, "ballistic_conductance_along": {"[111]": {"in_quanta_of_2e2_over_h": 2.85, "per_area_of_the_cross_section_per_fOhm_m2": 0.859, "the_bulk's_per_fOhm_m2": 2.16, "over_the_bulk's": 0.397, "quanta_with_the_chemical_potential_shifted_by_eV": {"-0.2": 4.39, "-0.1": 3.1, "+0.1": 3.1, "+0.2": 2.91}, "percent_in_the_up_spin": 60, "conductivity_over_the_bulk's_if_all_states_had_one_lifetime": 0.151}}, "density_of_states_at_the_chemical_potential_per_eV_and_atom_of_the_conductor": 1.96, "the_bulk's_density_of_states": 1.38, "work_function_eV": 4.26, "excess_energy_eV_per_atom": 1.422, "excess_energy_per_nominal_surface_J_m2": 2.28, "moments_in_the_atoms'_spheres_muB": {"least": 1.15, "most": 1.33, "sum": 15.07}}, "PBEsol+SOC": {"no_result": "It's magnetic in PBEsol, and we added spin–orbit coupling only where there are no moments."}}, "agreement_on_the_conductance_per_area": {"[111]": {"range_across_methods_as_percent_of_their_mean": 19, "it_is": "below the bulk's in every method"}}, "inside_the_wire": {"about": "In r²SCAN. The shares of the conductance along [111] weigh each state by its projections on the atoms' spheres, which favour d orbitals.", "a_bond_joins_atoms_of_the_ideal_cut_within_A": 3.23, "percent_of_the_bulk's_bonds_lost": 46, "mean_change_in_a_bond's_length_percent": -2.5, "widest_distance_across_between_nuclei_A": 4.5, "percent_of_atoms_that_lost_a_bond": 100, "percent_of_the_conductance_on_those": 100}, "structure_in_r²SCAN": {"repeat_A": [[6.5896, 0.0, 0.0]], "currents'_directions": {"[111]": [1.0, 0.0, 0.0]}, "atoms_A": [["Rh", -0.002, 3.132, 6.343], ["Rh", 2.199, 4.718, 6.343], ["Rh", 4.393, 3.925, 7.714], ["Rh", 2.193, 2.45, 7.649], ["Rh", 4.393, 3.925, 5.094], ["Rh", 4.343, 1.696, 6.365], ["Rh", 2.24, 2.438, 5.08], ["Rh", 0.003, 5.4, 7.648], ["Rh", -0.043, 5.412, 5.08], ["Rh", 0.044, 3.187, 8.95], ["Rh", 4.444, 6.155, 6.365], ["Rh", 2.153, 4.663, 8.95]], "their_moments_muB": [1.44, 1.44, 1.44, 1.53, 1.53, 1.53, 1.53, 1.53, 1.53, 1.53, 1.53, 1.53]}, "notes_on_the_results": {"doubts": ["A start with moments didn't settle or gave no result, so a lower magnetic state may be missed.", "It has moments in r²SCAN, unlike the bulk in these runs. r²SCAN tends to overestimate a metal's moments, so they may be too large or spurious.", "In r²SCAN two starts ended in different states of the spins, and this is the lowest that we found."]}, "run_times": ["r²SCAN relaxation of a bulk crystal, in VASP, 2 runs (1 atoms): 15 to 30 s each on 16 vCPUs (AMD EPYC).", "r²SCAN bands of a bulk crystal, in VASP (1 atoms): 231 s on 16 vCPUs (Intel Xeon).", "PBEsol relaxation of a bulk crystal, in VASP, 2 runs (1 atoms): 5 to 12 s each on 16 vCPUs (AMD EPYC).", "PBEsol bands of a bulk crystal, in VASP (1 atoms): 99 s on 16 vCPUs (AMD EPYC).", "RPBE relaxation of a bulk crystal, in VASP, 2 runs (1 atoms): 14 to 16 s each on 16 vCPUs (AMD EPYC).", "RPBE bands of a bulk crystal, in VASP (1 atoms): 103 s on 16 vCPUs (AMD EPYC).", "PBEsol bands with spin–orbit coupling of a bulk crystal, in VASP (1 atoms): 323 s on 16 vCPUs (AMD EPYC).", "PBEsol relaxation of a wire, in VASP, 2 runs (12 atoms): 188 to 217 s each on 32 vCPUs (AMD EPYC).", "r²SCAN relaxation of a wire, in VASP, 2 runs (12 atoms): 185 to 477 s each on 32 vCPUs (AMD EPYC).", "r²SCAN single point of a wire, in VASP, 9 runs (12 atoms): 262 to 2,009 s each on 32 vCPUs (AMD EPYC, Intel Xeon).", "r²SCAN relaxation of a wire, in VASP, which ended unfinished (12 atoms): 799 s on 32 vCPUs (AMD EPYC).", "r²SCAN bands of a wire, in VASP, 2 runs (12 atoms): 1,618 to 2,149 s each on 32 vCPUs (AMD EPYC).", "r²SCAN single point of a bulk crystal, in VASP (1 atoms): 52 s on 16 vCPUs (AMD EPYC).", "PBEsol bands of a wire, in VASP, 2 runs (12 atoms): 750 to 995 s each on 32 vCPUs (AMD EPYC).", "PBEsol single point of a wire, in VASP, 2 runs (12 atoms): 132 to 163 s each on 32 vCPUs (AMD EPYC, Intel Xeon).", "PBEsol single point of a bulk crystal, in VASP (1 atoms): 19 s on 16 vCPUs (AMD EPYC).", "RPBE bands of a wire, in VASP, 2 runs (12 atoms): 800 to 888 s each on 32 vCPUs (AMD EPYC).", "RPBE single point of a wire, in VASP, 2 runs (12 atoms): 118 to 145 s each on 32 vCPUs (Intel Xeon).", "RPBE single point of a bulk crystal, in VASP (1 atoms): 19 s on 16 vCPUs (Intel Xeon).", "r²SCAN relaxation and then bands of a wire, in VASP (12 atoms): 6,375 s on 32 vCPUs (Intel Xeon)."]}